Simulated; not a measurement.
{"formula": "La3P2", "space_group": "R-3m", "property": "relaxed structure and formation energy", "method": {"name": "r²SCAN+rVV10", "program": "dft", "known_error": "On layered crystals in our tests, it missed measured formation enthalpies by 0.08 eV per atom and volumes by 1.9% on average. Its competing phases and elements may have used any of our builds. Put on one zero, their energies agreed within 0.13 meV per atom in nine of ten, but about one magnetic run in fifty ended in another state."}, "notes": ["A learned potential took the relaxation's first steps, and DFT finished it. No distortion of lower symmetry was looked for, except any that an order of spins or orbitals brings, so the crystal may be unstable against one.", "The hull is built from a list of measured and predicted phases of these elements, in the same method. Most of those were relaxed by a learned potential and then loosely by DFT, which in a few left the potential's cell as it was.", "The states at the Fermi level are averaged over about 0.1 eV.", "A label such as La1 counts that element's sites, in the structure's order.", "The formation energy is relative to double hcp La and black P (measured enthalpies usually start from red P or else from white P, which lies higher).", "r²SCAN+rVV10 can give a metal moments that are too large, or that the real one lacks, and can choose the wrong order."], "structure": {"cell": {"a": 4.234, "c": 30.381}, "sites": [["La", "3a", 0, 0, 0], ["La", "6c", 0, 0, 0.2222], ["P", "6c", 0, 0, 0.392]], "relaxed_in": "r²SCAN+rVV10", "before_relaxation": {"source": "a calculated one from the Alexandria database", "space_group": "R-3m", "cell": {"a": 4.221, "c": 31.071}, "sites": [["La", "3a", 0, 0, 0], ["La", "6c", 0, 0, 0.2257], ["P", "6c", 0, 0, 0.391]]}}, "values": {"formation_energy_eV_per_atom": -1.426, "energy_above_hull_meV_per_atom": 37, "cohesive_energy_eV_per_atom": 5.38, "band_gap_eV": 0.0, "states_at_fermi_level_per_eV_per_atom": 0.36, "unenhanced_sommerfeld_coefficient_mJ_per_K2_per_mol_of_atoms": 0.86, "density_g_per_cm3": 5.06, "volume_Å3_per_atom": 31.44, "magnetic_order": "antiferromagnetic", "kind_of_order_is_decided_in_this_method": true, "net_moment_μB_per_formula_unit": 0.0, "dimensions_of_bonding": 2, "is_polar": false, "nearest_neighbours_Å": {"La–P": 2.92}, "neighbours": {"La1": "6 P at 3.03 Å [LaP₆ octahedron]", "La2": "3 P at 2.92 Å [LaP₃, with angles of 93°]", "P": "6 La (3 at 2.92 and 3 at 3.03 Å)"}, "lowest_mixture_of_other_formulas": [{"formula": "La6P5", "space_group": "C2/m", "share_of_atoms": 0.88, "formation_energy_eV_per_atom": -1.663, "structure_is_from": "Alexandria"}, {"formula": "La", "share_of_atoms": 0.12}], "energy_above_that_mixture_meV_per_atom": 37}, "notes_on_the_results": {"notes": ["Through its 6 P, La1 shares edges with 12 La, and corners with 6 La (La–P–La 177°). Through its 3 P, La2 shares edges with 3 La, and corners with 9 La (La–P–La 93 to 177°).", "The strongest bonds, judged by their lengths, form layers, and the shortest contact between those is La–La at 4.17 Å.", "Another structure of this formula, one from OQMD in space group P-3m1, lies 21 meV per atom above the crystal."]}, "run_times": {"relaxation_and_ground_state": ["The learned potential PET-MAD, first guess at the structure, which DFT may not use (5 atoms): 18 s on 4 vCPUs (AMD EPYC).", "r²SCAN+rVV10 single point, 4 runs (5 atoms): from 10 s (392 k-points, light settings) to 33 s (392 k-points, spin-polarised, light settings) on 4 vCPUs (Intel Xeon), summing to 84 s.", "r²SCAN+rVV10 single point, 8 runs (spin-polarised): from 5 s (10 atoms, 196 k-points, light settings) to 11 s (10 atoms, 361 k-points) on 16 vCPUs (AMD EPYC), summing to 69 s.", "r²SCAN+rVV10 relaxation (5 atoms, 338 k-points, spin-polarised, 6 steps): 11 s on 16 vCPUs (AMD EPYC).", "r²SCAN+rVV10 single point with band energies (10 atoms, 361 k-points, bands at 111 k-points, spin-polarised): 22 s on 16 vCPUs (AMD EPYC).", "Together these used 34 vCPU-minutes."]}}